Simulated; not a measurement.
{"formula": "SrCu2Se2", "space_group": "P-3m1", "property": "refractive index and optical absorption", "method": {"name": "r²SCAN by independent particles, moved to HSE06's gap, without excitons, local fields, phonons or spin–orbit coupling", "program": "dft", "known_error": "In our tests on 54 crystals with direct gaps over 1.2 eV, it missed the refractive index measured below the gap by 3% on average, while Abbe numbers were about a quarter too high, and absorption near the edge was often only half the measured."}, "notes": ["The onsets share the error of HSE06's gap. In our tests on 80 compounds of Cu or Ag, HSE06 missed the measured gap by 0.35 eV on average, and was usually too narrow.", "The remaining notes are on the crystal's structure and ground state.", "r²SCAN puts Cu's and Ag's filled d levels too high, so such a compound's gap is typically 0.6 to 1.1 eV too narrow, and can close."], "caution": "Some of these results are doubtful; see the notes after them.", "structure": {"cell": {"a": 4.16, "c": 7.018}, "sites": [["Sr", "1a", 0, 0, 0], ["Cu", "2d", "1/3", "2/3", 0.3707], ["Se", "2d", "1/3", "2/3", 0.7281]], "relaxed_in": "r²SCAN", "starting_structure": "a calculated one from the Alexandria database"}, "values": {"refractive_index_at_long_wavelengths": 2.72, "electronic_permittivity": 7.4, "refractive_index_at_589_nm": 3.03, "refractive_index_at_589_nm_by_polarisation": {"across c": 3.01, "along c": 3.07}, "birefringence_at_long_wavelengths": 0.017, "birefringence_at_589_nm": 0.062, "abbe_number": null, "onset_of_direct_absorption_at_1_per_μm_eV": 1.71, "onset_above_band_gap_eV": 0.05, "onset_of_direct_absorption_at_10_per_μm_eV": 2.96, "direct_absorption_at_589_nm_per_μm": 3.8, "efficiency_of_an_ideal_solar_cell_0.5_μm_thick_by_direct_absorption_percent": 27.1}, "ground_state": {"method": "r²SCAN", "program": "dft", "energy_above_hull_meV_per_atom": 68, "magnetic_order": "none"}, "notes_on_the_results": {"notes": ["Every transition is moved up by 0.72 eV, which makes the least direct gap 1.66 eV, as in HSE06. That is also its band gap.", "The transition across r²SCAN's least direct gap, at Γ, is allowed: its Kane energy 2|p|²/m is 3.52 eV, as a mean over polarisations (5.3 across c and 0.00 along c). That is summed over the 2 transitions within about 0.03 eV of the lowest. Another strong transition lies only 0.14 eV higher, and isn't counted.", "Some polarisation reaches 1 per μm at 1.69 eV, and at 1.83 eV all of them do, a spread of 0.14 eV. By axis, it is first reached at 1.69 eV across c and 1.83 eV along c.", "Up to 9 eV, the mean ε₂, smoothed by 0.1 eV, has peaks of 9.3 at 3.5 eV, 8.2 at 6.8 eV, 8.2 at 7.8 eV and 6.9 at 8.8 eV.", "Light of 589 nm lies above the direct gap, so the index there is the real part of a complex one, which we haven't tested and which can change fast with the wavelength. The mean index rises by 0.1256 from 656 to 486 nm, for an Abbe number of 16.2, which doesn't count, since the crystal absorbs at or near those wavelengths.", "Sunlight (AM1.5G) offers 23.6 mA/cm² above the band gap of 1.66 eV, of which a film 500 nm thick on a mirror, with no reflection at its front, absorbs 21.6. With only the radiative loss of a perfect absorber with that gap, a film's efficiency would be 27.1%.", "The remaining notes are on the crystal's structure and ground state.", "Another structure of this formula, one built by analogy in space group Pnma, lies 32 meV per atom below the crystal."]}, "run_times": {"this_property": ["HSE06 single point (5 atoms, 196 k-points): 16 s on 16 vCPUs (AMD EPYC).", "r²SCAN single point with independent-particle optics (5 atoms, 375 k-points, 66 bands, k·p interpolation between the k-points): 31 s on 4 vCPUs (AMD EPYC).", "r²SCAN single point with independent-particle optics (5 atoms, 375 k-points, 1 k-point for the optics, 13 empty bands): 14 s on 4 vCPUs (AMD EPYC).", "Together these used 7.3 vCPU-minutes."]}}